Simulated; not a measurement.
{"formula": "Cu6SnWSe8", "space_group": "F-43m", "property": "lattice thermal conductivity", "of": {"temperature_K": 300}, "method": {"name": "the phonons' Boltzmann equation with three-phonon, four-phonon and isotope scattering, and wave-like tunnelling between branches, on forces from r²SCAN", "program": "The DFT code, phono3py 4.13 and FourPhonon 1.3, with our own scripts for the force constants", "known_error": "In our test of r²SCAN near 300 K on 44 crystals that are bonded in three dimensions, it lay typically 13% above single crystals' measured values and 50% above polycrystals', and one in ten was off by a factor of 2."}, "notes": ["The crystal is taken as perfectly ordered, and any mixing of its elements on one kind of site, as in a solid solution, would usually lower the conductivity, and greatly if their masses differ widely.", "The conductivity is a mean over directions, for the perfect lattice as it is at 0 K, whether or not that survives to this temperature.", "The force constants were fitted to the forces in 54 randomly displaced supercells, with Born charges found by perturbation theory with r²SCAN.", "The strongest bonds set the cubic forces' share, which says little of a loosely held atom.", "The carriers' medians are weighted by the heat that each mode carries, and that of the free path needn't be the product of the other two. These medians follow whichever modes still carry the heat, so more scattering can raise them.", "Branches are counted from the lowest at each wavevector.", "The phonons' mesh has 343 wavevectors, and a listed mode's share of the heat is that of all its equivalent wavevectors together. The modes nearest Γ also stand for the longer waves that the mesh misses, so their shares, and those of the lowest frequencies, depend on the mesh.", "Tunnelling between branches is in the conductivity, and is left out of the shares of the heat and of the medians.", "The grains' walls are taken to scatter every phonon.", "An element's sites are numbered in the order in which the structure lists them.", "Wavevectors q are in the reciprocal axes of the conventional cell.", "The values leave out spin–orbit coupling.", "The remaining notes are on the crystal's structure and ground state.", "r²SCAN puts Cu's and Ag's filled d levels too high, so such a compound's gap is typically 0.6 to 1.1 eV too narrow, and can close."], "caution": "The crystal's structure or ground state is in some doubt; see the notes after the results.", "values": {"conductivity_W_per_m_K": 5.8, "isotopically_pure_conductivity_W_per_m_K": 5.8, "conductivity_in_100_nm_grains_W_per_m_K": 2.2, "frequency_below_which_heat_is_carried_in_100_nm_grains_cm-1": {"50%": 34, "90%": 73}, "percent_of_heat_by_the_lowest_three_branches_in_100_nm_grains": 78, "lattice_thermal_diffusivity_mm2_per_s": 3.3, "isochoric_heat_capacity_MJ_per_m3_K": 1.75, "heat_carriers": {"median_free_path_nm": 210, "median_speed_km_per_s": 1.6, "median_lifetime_ps": 110, "percent_of_heat_capacity_that_carries_half_the_heat": 0.5}, "frequency_below_which_heat_is_carried_cm-1": {"50%": 26, "90%": 45}, "percent_of_heat_by_frequency_cm-1": {"0 to 20": 27, "20 to 30": 41, "30 to 40": 15, "40 to 50": 8, "50 to 60": 1, "60 to 70": 2, "over 70": 5}, "percent_of_heat_by_branch": {"1": 36, "2": 31, "3": 25, "4": 1, "5": 0, "6": 1, "7 to 48": 6}, "modes_that_carry_the_most_heat": [{"branch": 3, "at": "q = (1/7, 1/7, 1/7)", "equivalent_wavevectors": 8, "frequency_cm-1": 28, "speed_km_per_s": 3.5, "lifetime_ps": 110, "percent_of_heat": 12.0}, {"branch": 1, "at": "q = (1/7, 1/7, 1/7)", "equivalent_wavevectors": 8, "frequency_cm-1": 13, "speed_km_per_s": 1.6, "lifetime_ps": 320, "percent_of_heat": 7.7}, {"branch": 2, "at": "q = (1/7, 1/7, 1/7)", "equivalent_wavevectors": 8, "frequency_cm-1": 13, "speed_km_per_s": 1.6, "lifetime_ps": 320, "percent_of_heat": 7.7}, {"branch": 3, "at": "q = (2/7, 0, 0)", "equivalent_wavevectors": 6, "frequency_cm-1": 29, "speed_km_per_s": 3.1, "lifetime_ps": 130, "percent_of_heat": 7.5}, {"branch": 1, "at": "q = (3/7, 1/7, 1/7)", "equivalent_wavevectors": 24, "frequency_cm-1": 26, "speed_km_per_s": 1.9, "lifetime_ps": 120, "percent_of_heat": 7.5}, {"branch": 1, "at": "q = (2/7, 2/7, 0)", "equivalent_wavevectors": 12, "frequency_cm-1": 19, "speed_km_per_s": 1.5, "lifetime_ps": 230, "percent_of_heat": 5.4}, {"branch": 2, "at": "q = (3/7, 1/7, 1/7)", "equivalent_wavevectors": 24, "frequency_cm-1": 26, "speed_km_per_s": 1.6, "lifetime_ps": 110, "percent_of_heat": 4.8}, {"branch": 2, "at": "q = (2/7, 2/7, 0)", "equivalent_wavevectors": 12, "frequency_cm-1": 25, "speed_km_per_s": 1.9, "lifetime_ps": 100, "percent_of_heat": 4.0}], "heat_capacity_weighted_anharmonic_linewidth_percent_of_frequency": 2.4, "cubic_forces_at_classical_thermal_displacements_percent_of_harmonic": 21, "four_phonon_percent_of_heat_carrying_phonons_scattering": 13, "tunnelling_percent_of_conductivity": 3}, "structure": {"cell": {"a": 11.293}, "sites": [["Cu", "24f", 0.2468, 0, 0], ["Sn", "4c", 0.25, 0.25, 0.25], ["W", "4a", 0, 0, 0], ["Se", "16e", 0.3816, 0.3816, 0.3816], ["Se", "16e", 0.8775, 0.8775, 0.8775]], "relaxed_in": "r²SCAN", "starting_structure": "a calculated one from the Open Quantum Materials Database"}, "ground_state": {"method": "r²SCAN", "program": "dft", "energy_above_hull_meV_per_atom": 0, "magnetic_order": "none"}, "notes_on_the_results": {"notes": ["The conductivity would be 16% higher without four-phonon scattering, and 1% lower in the relaxation-time approximation.", "Our own correction for the longest sound waves, which phono3py's mesh samples poorly, gives 20% of the conductivity.", "Tunnelling isn't calculated again for the mean values without four-phonon scattering, with one isotope of each element and in grains, but is held at 0.18 W/(m K).", "By the fitted force constants, the lowest optical mode at Γ is 45 cm⁻¹, with 55% of its kinetic energy on Cu and 45% on Se (23% on Se1 and 22% on Se2); and the lowest mode of the waves that double the cell, at L, is 31 cm⁻¹, moving the atoms mostly across the wavevector, with 46% of its kinetic energy on Se (29% on Se2 and 17% on Se1), 32% on Cu and 17% on W. Under 40 cm⁻¹ the fit can be off by tens of cm⁻¹, and can hide a weak instability.", "A separate calculation of its harmonic spectrum, by frozen waves, found no imaginary mode at its own wavevectors.", "The remaining notes are on the crystal's structure and ground state.", "The ground state's band edges weren't searched for again with spin–orbit coupling, so its gap with that may be too wide."]}, "run_times": {"this_property": ["Drawing of randomly displaced supercells: 2 s on 4 vCPUs (AMD EPYC).", "r²SCAN single point, 58 runs: from 31 s (48 atoms, 18 k-points) to 2.8 min (80 atoms, 3×3×3 k-mesh) on 16 vCPUs (AMD EPYC), summing to 66 min.", "r²SCAN DFPT permittivity and Born charges with their ground state (16 atoms, 5×5×5 k-mesh, further k-points of its own for the field's response): 83 s on 16 vCPUs (AMD EPYC).", "phono3py and FourPhonon, phonon Boltzmann transport with three-phonon scattering and randomly sampled four-phonon processes, after a fit of force constants to given forces (16 atoms, 343 three-phonon q-points): 62 s on 16 vCPUs (AMD EPYC).", "Together these used 18 vCPU-hours."]}}